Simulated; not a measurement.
{"formula": "YbNi2", "space_group": "Fd-3m", "property": "electric field gradients and quadrupole couplings", "method": {"name": "r²SCAN", "program": "our DFT code", "known_error": "In our tests on 74 crystals, none a known magnet or with a U, 83 quadrupole couplings lay typically 10% from the measured ones, but small ones can be far off, and in four salts with nearly degenerate d orbitals Fe's Mössbauer splittings were mostly 1.6 to 3 times too large."}, "notes": ["The gradients are for atoms at rest. Vzz is the tensor's principal value of largest size. A coupling is the size of eQVzz/h, for the isotope's tabulated quadrupole moment Q (Stone, IAEA, INDC(NDS)-0833, 2021).", "Spin–orbit coupling is left out, which can move the gradients at and beside Yb. In our tests it moved some heavy elements' by next to nothing, and Bi's in Bi₂Se₃ by over half.", "The gradient at Ni is less sure than the known error says. In our repeats of gradients over 0.3 × 10²¹ V/m² that passed our other checks, our DFT code's and VASP's sizes differed by over a quarter at 17 of 48 sites of Ni and 12 of 44 of Ir, against 4% of all others.", "The gradients are those of the magnetic state, whose order, uneven filling of the orbitals or slight distortion can give a site a gradient or an asymmetry that the structure's symmetry forbids. Where it makes a site's atoms differ, the largest is given. An NQR line leaves out the hyperfine field of that order, which would split it.", "The remaining notes are on the crystal's structure and ground state.", "r²SCAN binds trivalent Yb too weakly, by about 0.6 eV for each Yb atom beyond its usual error, and divalent YbCl₂ by 0.4, in our tests against measurement. It also puts Yb's filled 4f levels too high, which narrows the gap of a compound of divalent Yb or closes it."], "caution": "The crystal's structure or ground state is in some doubt; see the notes after the results.", "structure": {"origin_choice": 2, "cell": {"a": 7.051}, "sites": [["Yb", "8a", 0.125, 0.125, 0.125], ["Ni", "16d", 0.5, 0.5, 0.5]], "relaxed_in": "r²SCAN", "starting_structure": "a measured one from the Crystallography Open Database"}, "values": {"sites": {"Yb": {"Vzz_1e21_V_per_m2": 0.0}, "Ni": {"Vzz_1e21_V_per_m2": -2.39, "asymmetry": 0.0, "Vzz_axis": "along ⟨111⟩", "isotope": "61Ni", "quadrupole_coupling_size_MHz": 9.36, "highest_NQR_line_MHz": 4.68}}}, "ground_state": {"method": "r²SCAN", "program": "our DFT code", "energy_above_hull_meV_per_atom": 0, "magnetic_order": "ferromagnetic"}, "notes_on_the_results": {"notes": ["Among the atoms of Ni, Vzz lies along 4 different directions.", "By Löwdin's projections, Ni's d orbitals hold 8.85 electrons, and dxy + dx²−y² − (dxz + dyz)/2 − dz² is +0.10, with z along the axis of Vzz. These counts move charge from anions to cations, so they compare only between sites with like neighbours, and to about 0.03 electron. A positive imbalance makes Vzz more positive, but uneven p orbitals, which aren't counted, often outweigh it.", "The remaining notes are on the crystal's structure and ground state.", "Learned potentials relaxed some other structures of this formula and put them higher, and DFT didn't calculate them, so one may still be lower.", "DFT often gives a metal weak moments that the real one lacks, so this one's may not be real.", "Spin–orbit coupling takes the ground state's density of states at the Fermi level from 1.66 to 2.73 per eV per atom. So large a change may come from a sharp peak, and is then unreliable."]}, "run_times": {"this_property": ["Our DFT code, r²SCAN single point with electric field gradients, 2 runs (6 atoms, spin-polarised): 36 s (13×13×13 k-mesh) and 52 s (17×17×17 k-mesh) on 16 vCPUs (AMD EPYC).", "Our DFT code, r²SCAN single point (6 atoms, 1,024 k-points, spin-polarised): 63 s on 4 vCPUs (AMD EPYC).", "Together these used 28 vCPU-minutes."]}}